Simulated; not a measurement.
{"formula": "Cs3LuAs2", "space_group": "Ibam", "property": "refractive index and optical absorption", "method": {"name": "r²SCAN+rVV10 by independent particles, moved to HSE06's gap, without excitons, local fields, phonons or spin–orbit coupling", "program": "dft", "known_error": "In our tests on 54 crystals with direct gaps over 1.2 eV, it missed the refractive index measured below the gap by 3% on average, while Abbe numbers were about a quarter too high, and absorption near the edge was often only half the measured."}, "notes": ["The onsets share the error of HSE06's gap. In our tests on 150 semiconductors to which it gave 1 to 4 eV, HSE06 missed the measured gap by 0.3 eV on average, and was up to about 1 eV too narrow in ionic ones."], "caution": "Some of these results are doubtful; see the notes after them.", "structure": {"cell": {"a": 8.51, "b": 15.936, "c": 7.25}, "sites": [["Cs", "4a", 0, 0, 0.25], ["Cs", "8j", 0.2315, 0.3158, 0], ["Lu", "4b", 0.5, 0, 0.25], ["As", "8j", 0.1774, 0.5923, 0]], "relaxed_in": "r²SCAN+rVV10", "starting_structure": "a guess, made by putting other elements into another crystal's structure, and relaxing or resizing it with learned potentials"}, "values": {"refractive_index_at_long_wavelengths": 2.41, "electronic_permittivity": 5.79, "refractive_index_at_589_nm": 2.85, "refractive_index_at_589_nm_by_polarisation": {"along a": 2.96, "along b": 2.81, "along c": 2.78}, "birefringence_at_long_wavelengths": 0.075, "birefringence_at_589_nm": 0.176, "abbe_number": null, "onset_of_direct_absorption_at_1_per_μm_eV": 1.82, "onset_above_band_gap_eV": 0.53, "onset_of_direct_absorption_at_10_per_μm_eV": 2.48, "direct_absorption_at_589_nm_per_μm": 2.0, "efficiency_of_an_ideal_solar_cell_0.5_μm_thick_by_direct_absorption_percent": 16.5}, "ground_state": {"method": "r²SCAN+rVV10", "program": "dft", "energy_above_hull_meV_per_atom": 2, "magnetic_order": "none"}, "notes_on_the_results": {"notes": ["Every transition is moved up by 0.34 eV, which makes the least direct gap 1.29 eV, as in HSE06. That is also its band gap.", "The transition across r²SCAN+rVV10's least direct gap, at Γ, is forbidden or nearly so: its Kane energy 2|p|²/m is under 0.01 eV. The first transition at that point whose mean Kane energy is 1 eV or more lies 1.04 eV higher.", "Direct absorption that is under 1 per μm, but can still matter in a thick piece, begins at the least direct gap of 1.29 eV.", "Some polarisation reaches 1 per μm at 1.75 eV, and at 2.22 eV all of them do, a spread of 0.47 eV. By axis, it is first reached at 2.22 eV along a, 2.10 eV along b and 1.75 eV along c.", "Up to 8 eV, the mean ε₂, smoothed by 0.1 eV, has peaks of 6.0 at 2.9 eV and 7.8 at 4.5 eV.", "Light of 589 nm lies above the direct gap, so the index there is the real part of a complex one, which we haven't tested and which can change fast with the wavelength. The mean index rises by 0.5260 from 656 to 486 nm, for an Abbe number of 3.5, which doesn't count, since the crystal absorbs at or near those wavelengths.", "Sunlight (AM1.5G) offers 36.1 mA/cm² above the band gap of 1.29 eV, of which a film 500 nm thick on a mirror, with no reflection at its front, absorbs 18.4. With only the radiative loss of a perfect absorber with that gap, a film's efficiency would be 16.5%.", "The remaining notes are on the crystal's structure and ground state.", "At its size, the gap in r²SCAN+rVV10 is typically 20 to 40% too narrow, by our tests, and can be under half the real one."]}, "run_times": {"this_property": ["HSE06 single point (12 atoms, 32 k-points): 28 s on 32 vCPUs (Intel Xeon).", "r²SCAN+rVV10 single point with independent-particle optics (12 atoms, 75 k-points, 174 bands, k·p interpolation between the k-points): 3.6 min on 4 vCPUs (Intel Xeon).", "r²SCAN+rVV10 single point with independent-particle optics (12 atoms, 75 k-points, 1 k-point for the optics, 32 empty bands): 1.9 min on 4 vCPUs (Intel Xeon).", "Together these used 37 vCPU-minutes."]}}